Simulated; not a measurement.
{"formula": "C13H10IN3O7", "space_group": "P-1", "property": "electric field gradients and quadrupole couplings", "method": {"name": "r²SCAN+rVV10", "program": "dft", "known_error": "In our tests on 74 crystals, 83 quadrupole couplings of various elements lay typically 10% from the measured ones, and within 25% four times in five, though small ones can be far off."}, "notes": ["The gradients are for atoms at rest. Vzz is the tensor's principal value of largest size. A coupling is the size of eQVzz/h, for the isotope's tabulated quadrupole moment Q (Stone, IAEA, INDC(NDS)-0833, 2021). A site's number counts its element's sites in the structure's order.", "Spin–orbit coupling is left out, which can move the gradients at and beside I. In our tests it moved some heavy elements' by next to nothing, and Bi's in Bi₂Se₃ by over half.", "Our tests had no ²H, and no ¹⁴N in a molecule. Where water or a CH₃, NH₃ or NH₄ group turns, a measured coupling is an average, and can be far smaller."], "caution": "Some of these results are doubtful; see the notes after them.", "values": {"sites": {"C1": {"Vzz_1e21_V_per_m2": 3.82, "asymmetry": 0.28}, "C2": {"Vzz_1e21_V_per_m2": 2.55, "asymmetry": 0.88}, "C3": {"Vzz_1e21_V_per_m2": 2.88, "asymmetry": 0.18}, "C4": {"Vzz_1e21_V_per_m2": 4.0, "asymmetry": 0.23}, "C5": {"Vzz_1e21_V_per_m2": 2.77, "asymmetry": 0.2}, "C6": {"Vzz_1e21_V_per_m2": -3.07, "asymmetry": 0.24}, "C7": {"Vzz_1e21_V_per_m2": 2.72, "asymmetry": 0.17}, "C8": {"Vzz_1e21_V_per_m2": 2.78, "asymmetry": 0.55}, "C9": {"Vzz_1e21_V_per_m2": 1.4, "asymmetry": 0.52}, "C10": {"Vzz_1e21_V_per_m2": -3.11, "asymmetry": 0.6}, "C11": {"Vzz_1e21_V_per_m2": 2.85, "asymmetry": 0.15}, "C12": {"Vzz_1e21_V_per_m2": -3.01, "asymmetry": 0.85}, "C13": {"Vzz_1e21_V_per_m2": 3.39, "asymmetry": 0.36}, "H1": {"Vzz_1e21_V_per_m2": 2.83, "asymmetry": 0.01, "isotope": "2H", "quadrupole_coupling_size_MHz": 0.196, "highest_NQR_line_MHz": 0.147}, "H2": {"Vzz_1e21_V_per_m2": 2.81, "asymmetry": 0.07, "isotope": "2H", "quadrupole_coupling_size_MHz": 0.194, "highest_NQR_line_MHz": 0.149}, "H3": {"Vzz_1e21_V_per_m2": 2.82, "asymmetry": 0.04, "isotope": "2H", "quadrupole_coupling_size_MHz": 0.195, "highest_NQR_line_MHz": 0.148}, "H4": {"Vzz_1e21_V_per_m2": 2.86, "asymmetry": 0.07, "isotope": "2H", "quadrupole_coupling_size_MHz": 0.197, "highest_NQR_line_MHz": 0.151}, "H5": {"Vzz_1e21_V_per_m2": 2.85, "asymmetry": 0.07, "isotope": "2H", "quadrupole_coupling_size_MHz": 0.197, "highest_NQR_line_MHz": 0.151}, "H6": {"Vzz_1e21_V_per_m2": 2.84, "asymmetry": 0.07, "isotope": "2H", "quadrupole_coupling_size_MHz": 0.196, "highest_NQR_line_MHz": 0.151}, "H7": {"Vzz_1e21_V_per_m2": 2.23, "asymmetry": 0.08, "isotope": "2H", "quadrupole_coupling_size_MHz": 0.154, "highest_NQR_line_MHz": 0.119}, "H8": {"Vzz_1e21_V_per_m2": 2.23, "asymmetry": 0.05, "isotope": "2H", "quadrupole_coupling_size_MHz": 0.154, "highest_NQR_line_MHz": 0.117}, "H9": {"Vzz_1e21_V_per_m2": 1.48, "asymmetry": 0.3, "isotope": "2H", "quadrupole_coupling_size_MHz": 0.103, "highest_NQR_line_MHz": 0.085}, "H10": {"Vzz_1e21_V_per_m2": 3.2, "asymmetry": 0.04, "isotope": "2H", "quadrupole_coupling_size_MHz": 0.221, "highest_NQR_line_MHz": 0.168}, "O1": {"Vzz_1e21_V_per_m2": -21.8, "asymmetry": 0.71, "isotope": "17O", "quadrupole_coupling_size_MHz": 13.5, "highest_NQR_line_MHz": 3.74}, "O2": {"Vzz_1e21_V_per_m2": -13.1, "asymmetry": 0.41, "isotope": "17O", "quadrupole_coupling_size_MHz": 8.13, "highest_NQR_line_MHz": 2.36}, "O3": {"Vzz_1e21_V_per_m2": -22.5, "asymmetry": 0.64, "isotope": "17O", "quadrupole_coupling_size_MHz": 13.9, "highest_NQR_line_MHz": 3.9}, "O4": {"Vzz_1e21_V_per_m2": -22.4, "asymmetry": 0.63, "isotope": "17O", "quadrupole_coupling_size_MHz": 13.9, "highest_NQR_line_MHz": 3.89}, "O5": {"Vzz_1e21_V_per_m2": -21.8, "asymmetry": 0.74, "isotope": "17O", "quadrupole_coupling_size_MHz": 13.5, "highest_NQR_line_MHz": 3.73}, "O6": {"Vzz_1e21_V_per_m2": 12.8, "asymmetry": 0.1, "isotope": "17O", "quadrupole_coupling_size_MHz": 7.91, "highest_NQR_line_MHz": 2.37}, "O7": {"Vzz_1e21_V_per_m2": 10.4, "asymmetry": 0.84, "isotope": "17O", "quadrupole_coupling_size_MHz": 6.43, "highest_NQR_line_MHz": 1.74}, "N1": {"Vzz_1e21_V_per_m2": -2.13, "asymmetry": 0.25, "isotope": "14N", "quadrupole_coupling_size_MHz": 1.05, "highest_NQR_line_MHz": 0.856}, "N2": {"Vzz_1e21_V_per_m2": -2.11, "asymmetry": 0.25, "isotope": "14N", "quadrupole_coupling_size_MHz": 1.04, "highest_NQR_line_MHz": 0.849}, "N3": {"Vzz_1e21_V_per_m2": 2.84, "asymmetry": 0.79, "isotope": "14N", "quadrupole_coupling_size_MHz": 1.4, "highest_NQR_line_MHz": 1.33}, "I": {"Vzz_1e21_V_per_m2": 109, "asymmetry": 0.03, "Vzz_axis": "towards a neighbouring C", "isotope": "127I", "quadrupole_coupling_size_MHz": 1820, "highest_NQR_line_MHz": 546}}}, "structure": {"cell": {"a": 7.263, "b": 9.327, "c": 11.545, "alpha": 80.52, "beta": 73.31, "gamma": 79.85}, "sites": [["C", "2i", 0.0173, 0.238, 0.1047], ["C", "2i", 0.0427, 0.8876, 0.8224], ["C", "2i", 0.053, 0.4831, 0.3127], ["C", "2i", 0.0532, 0.9732, 0.1534], ["C", "2i", 0.0819, 0.2091, 0.4506], ["C", "2i", 0.0919, 0.6963, 0.5291], ["C", "2i", 0.1079, 0.5597, 0.5977], ["C", "2i", 0.1688, 0.2226, 0.0014], ["C", "2i", 0.2067, 0.9582, 0.0509], ["C", "2i", 0.2269, 0.3889, 0.2933], ["C", "2i", 0.2431, 0.2521, 0.361], ["C", "2i", 0.2656, 0.0837, 0.9694], ["C", "2i", 0.3116, 0.8091, 0.0244], ["H", "2i", 0.0068, 0.8766, 0.2133], ["H", "2i", 0.0437, 0.5891, 0.2584], ["H", "2i", 0.0563, 0.6546, 0.8741], ["H", "2i", 0.0954, 0.1033, 0.5047], ["H", "2i", 0.2438, 0.4865, 0.5825], ["H", "2i", 0.3796, 0.1797, 0.3466], ["H", "2i", 0.3553, 0.532, 0.1463], ["H", "2i", 0.4612, 0.3529, 0.1428], ["H", "2i", 0.4546, 0.9571, 0.8756], ["H", "2i", 0.4991, 0.4566, 0.2359], ["O", "2i", 0.2236, 0.461, 0.9817], ["O", "2i", 0.2605, 0.7009, 0.0967], ["O", "2i", 0.2636, 0.9818, 0.6532], ["O", "2i", 0.2888, 0.3575, 0.8171], ["O", "2i", 0.3035, 0.7475, 0.7096], ["O", "2i", 0.4096, 0.0704, 0.8712], ["O", "2i", 0.4508, 0.805, 0.9258], ["N", "2i", 0.2141, 0.8716, 0.7211], ["N", "2i", 0.2313, 0.3554, 0.9281], ["N", "2i", 0.3956, 0.4355, 0.199], ["I", "2i", 0.3333, 0.7604, 0.3919]], "relaxed_in": "r²SCAN+rVV10", "starting_structure": "a measured one from the Crystallography Open Database"}, "ground_state": {"method": "r²SCAN+rVV10", "program": "dft", "energy_above_hull_meV_per_atom": 399, "magnetic_order": "none"}, "notes_on_the_results": {"notes": ["By Löwdin's projections, I's p orbital along the axis of Vzz holds 1.08 electrons, and the two across it 1.94 each on average. These counts move charge from anions to cations, so they compare only between sites with like neighbours, and to about 0.03 electron. In our tests such counts followed large changes of a gradient, but not always those of about 10%.", "Where the asymmetry is near 1, Vzz's sign and axis say little.", "The remaining notes are on the crystal's structure and ground state.", "In our tests on crystals of molecules, so narrow a gap in r²SCAN+rVV10 was typically 25 to 40% narrower than HSE06's, which may itself be too narrow."]}, "run_times": {"this_property": ["r²SCAN+rVV10 single point with electric field gradients (68 atoms, 60 k-points): 49 s on 16 vCPUs (Intel Xeon).", "r²SCAN+rVV10 single point (68 atoms, 60 k-points): 44 s on 16 vCPUs (AMD EPYC).", "Together these used 25 vCPU-minutes."]}}